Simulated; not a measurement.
{"formula": "BaSrZnSe3", "space_group": "Pnma", "property": "Bader charges", "method": {"name": "r²SCAN+rVV10, with Bader's analysis of the density", "program": "our DFT code", "known_error": "In our tests on over 100 crystals, our DFT code's and VASP's mean charges of an element differed by 0.01 e in the median, and by about 0.3 e at most, in perchlorates, where our DFT code's match a calculation with all the electrons."}, "notes": ["Sites are numbered by element in the order of the structure's list, and are given only where an element's atoms differ by 0.05 e or more.", "A Bader charge is not an oxidation state: in a salt it's usually smaller, and in an alloy it also counts how the atoms share the space.", "Our own script averages the atoms' charges, and gives any maximum of the density on a bond between two like atoms of a non-metal or metalloid to those atoms.", "The remaining notes are on the crystal's structure and ground state.", "The gap in r²SCAN+rVV10 is typically 20 to 30% too narrow, by our tests."], "structure": {"cell": {"a": 8.94, "b": 4.248, "c": 17.632}, "sites": [["Ba", "4c", 0.2436, 0.25, 0.0415], ["Sr", "4c", 0.077, 0.25, 0.7826], ["Zn", "4c", 0.1355, 0.25, 0.363], ["Se", "4c", 0, 0.25, 0.6025], ["Se", "4c", 0.1852, 0.25, 0.2267], ["Se", "4c", 0.3821, 0.25, 0.4215]], "relaxed_in": "r²SCAN+rVV10", "starting_structure": "a calculated one from the Open Quantum Materials Database"}, "values": {"mean_charges_e": {"Ba": 1.45, "Sr": 1.53, "Zn": 0.75, "Se": -1.24}, "charges_of_unlike_sites_e": {"Se1": -1.16, "Se2": -1.3, "Se3": -1.26}, "mean_basin_volumes_Å3": {"Ba": 27.3, "Sr": 19.5, "Zn": 14.3, "Se": 35.4}}, "ground_state": {"method": "r²SCAN+rVV10", "program": "our DFT code", "energy_above_hull_meV_per_atom": 16, "magnetic_order": "none"}, "run_times": {"this_property": ["Our DFT code, r²SCAN+rVV10 single point with Bader charges (24 atoms, 72 k-points): 32 s on 16 vCPUs (AMD EPYC)."]}}